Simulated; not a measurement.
{"formula": "VOBrCl", "space_group": "C2", "property": "electric field gradients and quadrupole couplings", "method": {"name": "r²SCAN+U+rVV10 (U = 1 eV on V)", "program": "dft", "known_error": "In our tests on 74 crystals, none a known magnet or with a U, 83 quadrupole couplings lay typically 10% from the measured ones, but small ones can be far off, and in four salts with nearly degenerate d orbitals Fe's Mössbauer splittings were mostly 1.6 to 3 times too large."}, "notes": ["The gradients are for atoms at rest. Vzz is the tensor's principal value of largest size. A coupling is the size of eQVzz/h, for the isotope's tabulated quadrupole moment Q (Stone, IAEA, INDC(NDS)-0833, 2021).", "The gradients are those of the magnetic state, whose order, uneven filling of the orbitals or slight distortion can give a site a gradient or an asymmetry that the structure's symmetry forbids. Where it makes a site's atoms differ, the largest is given. An NQR line leaves out the hyperfine field of that order, which would split it.", "The remaining notes are on the crystal's structure and ground state.", "In our tests on five chlorides and bromides, the gap in r²SCAN with a U was up to 1.5 eV too narrow.", "r²SCAN+U+rVV10 can choose the wrong magnetic order, or give one to a crystal that really has none.", "A U can give moments to a compound with one d electron that really has none, as it does the metal SrVO₃, and VO₂, whose ions really pair."], "caution": "The crystal's structure or ground state is in some doubt; see the notes after the results.", "values": {"sites": {"V": {"Vzz_1e21_V_per_m2": -3.99, "asymmetry": 0.03, "isotope": "51V", "quadrupole_coupling_size_MHz": 5.02, "highest_NQR_line_MHz": 1.08}, "O": {"Vzz_1e21_V_per_m2": -1.29, "asymmetry": 0.16, "isotope": "17O", "quadrupole_coupling_size_MHz": 0.798, "highest_NQR_line_MHz": 0.238}, "Br": {"Vzz_1e21_V_per_m2": -26.0, "asymmetry": 0.23, "isotope": "79Br", "quadrupole_coupling_size_MHz": 194, "highest_NQR_line_MHz": 97.9}, "Cl": {"Vzz_1e21_V_per_m2": -11.9, "asymmetry": 0.24, "Vzz_axis": "at 89° to its shortest bond (to V)", "isotope": "35Cl", "quadrupole_coupling_size_MHz": 23.4, "highest_NQR_line_MHz": 11.8}}}, "structure": {"cell": {"a": 12.783, "b": 3.719, "c": 7.018, "beta": 106.34}, "sites": [["V", "4c", 0.0007, 0, 0.2415], ["O", "4c", 0.0012, 0.4376, 0.243], ["Br", "4c", 0.1423, 0.9263, 0.5745], ["Cl", "4c", 0.1356, 0.9275, 0.0679]], "relaxed_in": "r²SCAN+U+rVV10 (U = 1 eV on V)", "starting_structure": "a calculated one, made by putting other elements into a structure from the Materials Project or the Crystallography Open Database and relaxing it with the learned potential PET-OMat"}, "ground_state": {"method": "r²SCAN+U+rVV10", "program": "dft", "energy_above_hull_meV_per_atom": 1, "magnetic_order": "antiferromagnetic"}, "notes_on_the_results": {"notes": ["By Löwdin's projections, Cl's p orbital along the axis of Vzz holds 1.92 electrons, and the two across it 1.74 each on average. These counts move charge from anions to cations, so they compare only between sites with like neighbours, and to about 0.03 electron. In our tests an imbalance of under 0.2 electron followed the gradient poorly.", "The remaining notes are on the crystal's structure and ground state.", "The electrons with a U may settle in several states, and this is the lowest that a search found in this cell."]}, "run_times": {"this_property": ["r²SCAN+U+rVV10 single point with electric field gradients (16 atoms, 120 k-points, spin-polarised): 54 s on 16 vCPUs (Intel Xeon).", "r²SCAN+U+rVV10 single point (16 atoms, 120 k-points, spin-polarised): 59 s on 16 vCPUs (Intel Xeon).", "Together these used 30 vCPU-minutes."]}}